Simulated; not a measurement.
{"formula": "Mg2GaSbN4", "space_group": "Pmn2_1", "property": "surface energy and band edges", "of": {"face": "(1 1 0)", "termination": "GaN, with MgN at 0.35 Å beneath it as cut"}, "method": {"name": "r²SCAN on a slab, with HSE06 for the band edges that are marked so", "program": "dft", "known_error": "In our tests on ten faces, ionisation energies were on average 0.4 eV off in HSE06 and 0.8 in r²SCAN, and up to 1.1 and 1.7 too low (MgO), and seven faces' affinities 0.3 and 0.4 eV off on average, and up to 0.9 and 1.2; the surface energy is untested."}, "notes": ["The cut breaks 8.5 Mg–N (2.06 to 2.08 Å) and 4.3 Ga–N (1.98 Å) bonds per nm², for the two new faces together.", "The slab is bare and stoichiometric. A learned potential (PET-OMat) chose its cut and starting positions, from which r²SCAN relaxed it, with its middle held. A reconstruction may have been missed.", "The values leave out spin–orbit coupling.", "The remaining notes are on the crystal's structure and ground state.", "The gap in r²SCAN is typically 20 to 30% too narrow, by our tests."], "values": {"surface_energy_J_per_m2": 1.44, "ionisation_energy_eV": 5.37, "electron_affinity_eV": 3.51, "ionisation_energy_hse06_eV": 5.85, "electron_affinity_hse06_eV": 3.21, "gap_at_face_eV": 1.86, "tensile_surface_stress_averaged_over_directions_N_per_m": -0.3, "outer_atoms_move_out_from_slab_middle_A": {"N": 0.02, "Ga": -0.33}}, "structure": {"cell": {"a": 6.55, "b": 5.872, "c": 5.34}, "sites": [["Mg", "4b", 0.2497, 0.1658, 0], ["Ga", "2a", 0, 0.3377, 0.4949], ["Sb", "2a", 0, 0.6579, 0.9945], ["N", "2a", 0, 0.3436, 0.1298], ["N", "2a", 0, 0.6499, 0.6212], ["N", "4b", 0.2482, 0.1757, 0.6063]], "relaxed_in": "r²SCAN", "starting_structure": "a calculated one from the Alexandria database", "slab": {"atoms": 80, "thickness_A": 21.9, "surface_cell": {"a": 5.34, "b": 8.8, "gamma": 90.0}}}, "ground_state": {"method": "r²SCAN", "program": "dft", "energy_above_hull_meV_per_atom": 3, "magnetic_order": "none"}, "run_times": {"this_property": ["The learned potential PET-OMat, first guess at the structure, which DFT may not use (16 atoms): 10 s on 4 vCPUs (Intel Xeon).", "The learned potential PET-OMat, screening and relaxations of candidate slabs, 4 runs (at most 128 atoms): from 71 s (1 face) to 8.5 min (13 faces) on 16 vCPUs (AMD EPYC), summing to 13 min.", "r²SCAN relaxation in a fixed cell (32 atoms, 9 k-points, cell with vacuum, 4 steps): 34 s on 4 vCPUs (Intel Xeon 6975P-C).", "r²SCAN single point, 5 runs: from 12 s (16 atoms, 80 k-points) to 2.3 min (16 atoms, 1,100 k-points) on 4 vCPUs, summing to 4.9 min.", "r²SCAN relaxation in a fixed cell, 6 runs (cell with vacuum): from 17 s (48 atoms, 9 k-points, 4 steps) to 2.1 min (48 atoms, 42 k-points, 8 steps) on 16 vCPUs, summing to 4.8 min.", "r²SCAN single point, 10 runs (cell with vacuum): from 18 s (32 atoms, 16 k-points) to 2.3 min (48 atoms, 90 k-points) on 16 vCPUs (AMD EPYC), summing to 9.9 min.", "r²SCAN single point, 4 runs: from 14 s (16 atoms, 80 k-points) to 30 s (48 atoms, 6 k-points, cell with vacuum) on 4 vCPUs (AMD EPYC), summing to 79 s.", "r²SCAN single point with band energies, 2 runs (bands at 22 k-points, cell with vacuum): 44 s (48 atoms, 16 k-points) and 88 s (80 atoms, 12 k-points) on 16 vCPUs (AMD EPYC).", "r²SCAN single point with band energies, 2 runs (16 atoms, bands at 1 k-point): 10 s (36 k-points) and 11 s (54 k-points) on 4 vCPUs (AMD EPYC).", "HSE06 single point with band energies (16 atoms, 54 k-points, bands at 2 k-points): 20 s on 16 vCPUs (AMD EPYC).", "HSE06 single point, 3 runs (cell with vacuum): from 44 s (32 atoms, 6 k-points) to 1.9 min (32 atoms, 16 k-points) on 16 vCPUs (AMD EPYC), summing to 3.8 min.", "Together these used 9.6 vCPU-hours.", "These runs were for 4 cuts of its faces together."]}}